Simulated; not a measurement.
{"formula": "K2Mn2Si3O9", "space_group": "Pc", "property": "relaxed structure and formation energy", "method": {"name": "r²SCAN+U (U = 1.7 eV on Mn)", "program": "dft", "known_error": "On oxides and halides with a U in our tests, it missed measured formation enthalpies by 0.03 eV per atom and volumes by 1% on average. Its competing phases and elements may have used any of our builds. Put on one zero, their energies agreed within 0.13 meV per atom in nine of ten, but about one magnetic run in fifty ended in another state."}, "notes": ["The hull is built from a list of measured and predicted phases of these elements, in the same method. Most of those were relaxed by a learned potential and then loosely by DFT, which in a few left the potential's cell as it was.", "The energies of the metals with a U, and of O₂, F₂ and Cl₂, each have a shift that is fitted to measured formation enthalpies.", "A label such as K1 counts that element's sites, in the structure's order.", "The formation energy is relative to bcc K, Mn's fitted energy, diamond Si and O₂'s fitted energy.", "Our list of phases has no other structure of this formula, so none was compared.", "In our tests on oxides of divalent Mn or Ni, the gap in r²SCAN with a U was mostly too narrow, by up to 1.8 eV.", "r²SCAN+U can choose the wrong magnetic order, or give one to a crystal that really has none."], "structure": {"cell": {"a": 6.402, "b": 6.967, "c": 11.745, "beta": 120.36}, "sites": [["K", "2a", 0, 0.1323, 0], ["K", "2a", 0.3911, 0.1486, 0.3713], ["Mn", "2a", 0.4298, 0.3394, 0.6745], ["Mn", "2a", 0.9018, 0.4166, 0.4057], ["Si", "2a", 0.4326, 0.3784, 0.9458], ["Si", "2a", 0.6735, 0.0743, 0.1755], ["Si", "2a", 0.9763, 0.2728, 0.7074], ["O", "2a", 0.0491, 0.3778, 0.6111], ["O", "2a", 0.231, 0.2178, 0.8456], ["O", "2a", 0.2941, 0.4664, 0.4856], ["O", "2a", 0.4308, 0.0418, 0.6397], ["O", "2a", 0.5566, 0.4717, 0.8692], ["O", "2a", 0.6249, 0.2489, 0.0705], ["O", "2a", 0.8069, 0.3839, 0.7497], ["O", "2a", 0.8182, 0.1496, 0.3248], ["O", "2a", 0.8519, 0.0636, 0.644]], "relaxed_in": "r²SCAN+U (U = 1.7 eV on Mn)", "before_relaxation": {"source": "a calculated one from the Open Quantum Materials Database", "space_group": "Pc", "cell": {"a": 6.383, "b": 6.925, "c": 11.721, "beta": 120.54}, "sites": [["K", "2a", 0, 0.1347, 0], ["K", "2a", 0.3814, 0.1509, 0.3665], ["Mn", "2a", 0.4282, 0.3387, 0.6742], ["Mn", "2a", 0.902, 0.4161, 0.4051], ["Si", "2a", 0.433, 0.38, 0.9451], ["Si", "2a", 0.6743, 0.0746, 0.1754], ["Si", "2a", 0.9753, 0.2746, 0.7059], ["O", "2a", 0.0499, 0.3865, 0.6113], ["O", "2a", 0.2324, 0.2139, 0.8452], ["O", "2a", 0.2909, 0.4638, 0.4839], ["O", "2a", 0.4263, 0.0376, 0.6404], ["O", "2a", 0.5543, 0.4772, 0.8667], ["O", "2a", 0.6315, 0.2537, 0.0721], ["O", "2a", 0.8044, 0.3845, 0.7491], ["O", "2a", 0.8281, 0.1453, 0.3272], ["O", "2a", 0.8475, 0.0651, 0.6382]]}}, "values": {"formation_energy_eV_per_atom": -2.718, "energy_above_hull_meV_per_atom": 0, "band_gap_eV": 3.05, "gap_is_direct": true, "least_direct_gap_eV": 3.05, "density_g_per_cm3": 3.06, "volume_Å3_per_atom": 14.12, "magnetic_order": "antiferromagnetic", "kind_of_order_is_decided_in_this_method": true, "net_moment_μB_per_formula_unit": 0.0, "dimensions_of_bonding": 3, "is_polar": true, "nearest_neighbours_Å": {"Si–O": 1.6, "Mn–O": 2.03, "K–O": 2.65}, "neighbours": {"K1": "6 O at 2.65 to 3.09 Å [2 more O at 3.41 to 3.42 Å]", "K2": "10 O at 2.71 to 3.45 Å and 2 Si at 3.39 and 3.45 Å [1 more O at 4.03 Å]", "Mn1 and Mn2": "5 O at 2.03 to 2.22 Å", "Si1, Si2 and Si3": "4 O at 1.60 to 1.67 Å [SiO₄ tetrahedron, angles 99 to 119°]", "O1": "1 Si at 1.60 Å and 2 Mn at 2.12 and 2.17 Å", "O2": "2 Si at 1.66 Å (124° apart) and 2 K at 2.71 and 2.92 Å", "O3, O5 and O7": "1 Si at 1.60 to 1.61 Å, 2 Mn at 2.12 to 2.22 Å and 1 K at 2.82 to 3.09 Å", "O4": "1 Si at 1.61 Å, 1 Mn at 2.11 Å (Si–O–Mn 123°) and 3 K (1 at 2.68, 1 at 3.12 and 1 at 3.15 Å)", "O6": "2 Si at 1.63 and 1.65 Å (149° apart) and 1 K at 3.02 Å", "O8": "1 Si at 1.60 Å, 1 Mn at 2.03 Å (Si–O–Mn 133°) and 3 K (1 at 2.65, 1 at 3.05 and 1 at 3.42 Å)", "O9": "2 Si at 1.65 and 1.67 Å (130° apart) and 3 K (1 at 2.69, 1 at 3.12 and 1 at 3.45 Å)"}, "shortest_distances_of_other_pairs_Å": {"Si–Si": 2.94, "Mn–Si": 3.15, "K–Mn": 3.29, "Mn–Mn": 3.3, "K–K": 3.78}, "lowest_mixture_of_other_formulas": [{"formula": "K2MnSi3O8", "space_group": "P1", "share_of_atoms": 0.656, "formation_energy_eV_per_atom": -2.799, "structure_is_by_analogy": true}, {"formula": "Mn2SiO4", "space_group": "Pnma", "share_of_atoms": 0.219, "formation_energy_eV_per_atom": -2.529, "structure_is_from": "the Materials Project"}, {"formula": "K2MnSiO4", "space_group": "Pca2_1", "share_of_atoms": 0.125, "formation_energy_eV_per_atom": -2.477, "structure_is_by_analogy": true}], "energy_above_that_mixture_meV_per_atom": -18}, "notes_on_the_results": {"notes": ["DFT reaches this structure both by itself and after a learned potential has taken the relaxation's first steps. No distortion of lower symmetry was looked for, except any that an order of spins or orbitals brings, so the crystal may be unstable against one.", "Through its 5 O, each Mn shares edges with 2 Mn, and corners with 5 Si. Through their 4 O, Si1 and Si3 each share corners with 4 Mn and 2 Si (Si–O–Si 124 to 149°). Through its 4 O, Si2 shares corners with 2 Mn and 2 Si (Si–O–Si 130 to 149°). That count leaves out K.", "The relaxed crystal is itself among the listed phases, one from OQMD.", "Occupations of the d shells' natural orbitals, out of 1 for each spin, with U = 1.7 eV on Mn: Mn1, majority 1.00 × 3, 0.99 × 2 and minority 0.09, 0.06, 0.05, 0.03, 0.02; Mn2, majority 1.00 × 3, 0.99 × 2 and minority 0.08, 0.07, 0.04 × 2, 0.02.", "The band gap is direct, at Γ. The valence bands are as high at the zone-boundary point k = (0, 0, 0.5), to within 0.01 eV. Here k is in the reciprocal axes of the conventional cell."]}, "run_times": {"relaxation_and_ground_state": ["The learned potential PET-OMat, first guess at the structure, which DFT may not use (32 atoms): 13 s on 4 vCPUs (Intel Xeon).", "r²SCAN+U single point, 25 runs (spin-polarised): from 14 s (32 atoms, 18 k-points, light settings) to 1.8 min (32 atoms, 90 k-points) on 16 vCPUs, summing to 12 min.", "r²SCAN+U single point (32 atoms, 16 k-points, spin-polarised, light settings): 69 s on 4 vCPUs (Intel Xeon).", "r²SCAN+U relaxation, 2 runs (32 atoms, spin-polarised): 33 s (18 k-points, 5 steps) and 34 s (24 k-points, 6 steps) on 16 vCPUs (Intel Xeon).", "r²SCAN+U single point with band energies, 2 runs (32 atoms, 90 k-points, spin-polarised): 1.9 min (bands at 29 k-points) and 4.5 min (bands at 107 k-points) on 16 vCPUs (Intel Xeon).", "Together these used 5.3 vCPU-hours."]}}